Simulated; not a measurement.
{"formula": "PbZnBP2O9", "space_group": "P-1", "property": "relaxed structure and formation energy", "method": {"name": "r²SCAN", "program": "dft", "known_error": "On oxides and halides in our tests, it missed measured formation enthalpies by 0.07 eV per atom and volumes by 1% on average. Its competing phases and elements may have used any of our builds. Put on one zero, their energies agreed within 0.13 meV per atom in nine of ten, but about one magnetic run in fifty ended in another state."}, "notes": ["The values with spin–orbit coupling rest on a further run, with no atom moved and the spins started along c. All the others leave it out. In our tests on four compounds of Pb, formation energies lay 0.12 eV per atom below measured enthalpies on average without the coupling, and 0.03 below with it.", "The hull is built from a list of measured and predicted phases of these elements, in the same method. Most of those were relaxed by a learned potential and then loosely by DFT, which in a few left the potential's cell as it was.", "Without spin–orbit coupling, which lowers free atoms of Tl, Pb, Bi and Po, the cohesive energy is too high.", "A label such as P1 counts that element's sites, in the structure's order.", "Our list of phases has no other structure of this formula, so none was compared.", "Where the moments lie on non-metals, the gap in r²SCAN can be far narrower than a hybrid functional's.", "r²SCAN can choose the wrong magnetic order, or give one to a crystal that really has none."], "caution": "Some of these results are doubtful; see the notes after them.", "structure": {"cell": {"a": 5.245, "b": 8, "c": 8.216, "alpha": 89.66, "beta": 78.99, "gamma": 88.76}, "sites": [["Pb", "2i", 0.2451, 0.3101, 0.0861], ["Zn", "2i", 0.2204, 0.8149, 0.1962], ["B", "2i", 0.3741, 0.7403, 0.5448], ["P", "2i", 0.2717, 0.9385, 0.8156], ["P", "2i", 0.293, 0.4325, 0.7031], ["O", "2i", 0.0143, 0.0323, 0.1932], ["O", "2i", 0.0423, 0.3699, 0.8092], ["O", "2i", 0.1988, 0.8074, 0.4421], ["O", "2i", 0.2202, 0.6111, 0.6451], ["O", "2i", 0.2913, 0.7938, 0.9388], ["O", "2i", 0.3765, 0.3266, 0.5447], ["O", "2i", 0.4017, 0.0964, 0.8574], ["O", "2i", 0.4361, 0.8768, 0.6453], ["O", "2i", 0.4954, 0.5618, 0.1926]], "relaxed_in": "r²SCAN", "before_relaxation": {"source": "a calculated one from the Materials Project", "space_group": "P-1", "cell": {"a": 5.331, "b": 7.999, "c": 8.298, "alpha": 89.31, "beta": 79.47, "gamma": 88.03}, "sites": [["Pb", "2i", 0.2291, 0.3031, 0.0903], ["Zn", "2i", 0.2229, 0.8043, 0.203], ["B", "2i", 0.3852, 0.7469, 0.5437], ["P", "2i", 0.2699, 0.9377, 0.8199], ["P", "2i", 0.3004, 0.4328, 0.7], ["O", "2i", 0.0097, 0.0286, 0.1998], ["O", "2i", 0.0528, 0.3791, 0.8123], ["O", "2i", 0.2117, 0.8212, 0.4455], ["O", "2i", 0.232, 0.6127, 0.6364], ["O", "2i", 0.276, 0.7887, 0.9428], ["O", "2i", 0.366, 0.3172, 0.5475], ["O", "2i", 0.3979, 0.094, 0.8668], ["O", "2i", 0.4469, 0.875, 0.6547], ["O", "2i", 0.4798, 0.563, 0.2025]]}}, "values": {"formation_energy_eV_per_atom": -2.082, "energy_above_hull_meV_per_atom": 90, "cohesive_energy_eV_per_atom": 5.14, "band_gap_eV": 1.14, "gap_is_direct": false, "least_direct_gap_eV": 1.15, "density_g_per_cm3": 4.8, "volume_Å3_per_atom": 12.08, "magnetic_order": "ferromagnetic", "kind_of_order_is_decided_in_this_method": false, "net_moment_μB_per_formula_unit": 1.0, "formation_energy_with_spin_orbit_eV_per_atom": -2.055, "band_gap_with_spin_orbit_eV": 1.14, "dimensions_of_bonding": 3, "is_polar": false, "nearest_neighbours_Å": {"B–O": 1.45, "P–O": 1.52, "Zn–O": 2.0, "Pb–O": 2.52}, "neighbours": {"Pb": "9 O at 2.52 to 3.02 Å [1 more O at 3.34 Å]", "Zn": "6 O (5 at 2.00 to 2.09 and 1 at 2.46 Å) [ZnO₆ octahedron, uneven bonds, angles 76 to 105°]", "B": "4 O (2 at 1.45 and 2 at 1.47 Å)", "P1 and P2": "4 O at 1.52 to 1.57 Å", "O1 and O7": "1 P at 1.52 to 1.53 Å, 1 Zn at 2.03 to 2.09 Å (P–O–Zn 130 to 135°) and 1 Pb at 2.55 to 2.62 Å", "O2": "1 P at 1.52 Å, 1 Zn at 2.05 Å (P–O–Zn 139°) and 2 Pb at 2.73 and 2.99 Å", "O3": "1 B at 1.45 Å and 1 Zn at 2.00 Å (B–O–Zn 132°)", "O4": "1 B at 1.47 Å, 1 P at 1.57 Å (B–O–P 132°) and 1 Pb at 3.02 Å", "O5": "1 P at 1.55 Å, 1 Zn at 2.08 Å (P–O–Zn 126°) and 2 Pb at 2.52 and 3.00 Å", "O6 and O8": "1 B at 1.45 to 1.47 Å and 1 P at 1.54 to 1.57 Å (B–O–P 127 to 134°)", "O9": "1 P at 1.53 Å, 1 Zn at 2.46 Å and 2 Pb at 2.64 and 2.67 Å"}, "shortest_distances_of_other_pairs_Å": {"Pb–P": 3.26, "Pb–Zn": 3.42}, "lowest_mixture_of_other_formulas": [{"formula": "PbZnP2O7", "space_group": "P2_1/c", "share_of_atoms": 0.681, "formation_energy_eV_per_atom": -2.18, "structure_is_from": "the Materials Project"}, {"formula": "BPO4", "space_group": "I-4", "share_of_atoms": 0.114, "formation_energy_eV_per_atom": -2.48, "structure_is_from": "the Materials Project"}, {"formula": "PbB4O7", "space_group": "Pmn2_1", "share_of_atoms": 0.114, "formation_energy_eV_per_atom": -2.424, "structure_is_from": "the Materials Project"}, {"formula": "Zn4B6O13", "space_group": "I-43m", "share_of_atoms": 0.055, "formation_energy_eV_per_atom": -2.308, "structure_is_from": "the Materials Project"}, {"formula": "O2", "space_group": "C2/m", "share_of_atoms": 0.036, "formation_energy_eV_per_atom": -0.028, "structure_is_from": "the Materials Project"}], "energy_above_that_mixture_meV_per_atom": 90}, "notes_on_the_results": {"notes": ["DFT reaches this structure both by itself and after a learned potential has taken the relaxation's first steps. No distortion of lower symmetry was looked for, except any that an order of spins or orbitals brings, so the crystal may be unstable against one.", "Another state ties with parallel spins, which are shown by convention.", "The lowest orders that were compared lie within 1 meV per magnetic atom of each other, so in this method the crystal would order only below about 10 K, if at all, unless other pairs of spins couple more strongly.", "Through its 9 O, Pb shares a face with 1 Zn, edges with 2 Pb, 2 Zn and 3 P, and corners with 2 Pb, 1 Zn, 1 B and 3 P. Through its 6 O, Zn shares a face with 1 Pb, edges with 2 Pb, and corners with 1 Pb, 1 B and 5 P. Through its 4 O, B shares corners with 1 Pb, 1 Zn and 3 P. Through its 4 O, P1 shares an edge with 1 Pb, and corners with 2 Pb, 3 Zn and 1 B. Through its 4 O, P2 shares edges with 2 Pb, and corners with 1 Pb, 2 Zn and 2 B.", "The formation energy is relative to fcc Pb, hcp Zn, α-rhombohedral B, black P (measured enthalpies usually start from red P or else from white P, which lies higher) and O₂ molecules.", "The magnetic order is undecided, since the lowest states are too close to rank with confidence.", "The gap depends on the order: in r²SCAN and on the same k-points, another state, with opposed spins and no net moment, has a gap that is 0.07 eV wider.", "The band gap is indirect, from a point near k = (−0.08, 0.13, 0.39) to the zone-boundary point k = (0, 0, 0.5). At their nearest, the two edges' k-points lie 0.16 Å⁻¹ apart. Both edges of the gap belong to the minority spin. The least direct gap within one spin lies at a point near k = (−0.05, 0.1, 0.4). Here k is in the reciprocal axes of the conventional cell."]}, "run_times": {"relaxation_and_ground_state": ["The learned potential PET-MAD, first guess at the structure, which DFT may not use (28 atoms): 18 s on 4 vCPUs (Intel Xeon).", "r²SCAN single point, 26 runs: from 5 s (28 atoms, 20 k-points, spin-polarised, light settings) to 54 s (56 atoms, 64 k-points, spin-polarised) on 16 vCPUs (AMD EPYC), summing to 7.9 min.", "r²SCAN single point (28 atoms, 20 k-points, light settings): 10 s on 4 vCPUs (AMD EPYC).", "r²SCAN relaxation, 4 runs (28 atoms): from 19 s (32 k-points, 9 steps) to 57 s (60 k-points, spin-polarised, 10 steps) on 16 vCPUs (AMD EPYC), summing to 2.1 min.", "r²SCAN single point with band energies, 3 runs (28 atoms, spin-polarised): from 15 s (20 k-points, bands at 19 k-points) to 73 s (128 k-points, bands at 111 k-points) on 16 vCPUs (AMD EPYC), summing to 2.1 min.", "r²SCAN+SOC single point with band energies (28 atoms, 20 k-points, bands at 19 k-points): 2.6 min on 16 vCPUs (AMD EPYC).", "Together these used 4.0 vCPU-hours."]}}